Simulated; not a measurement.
{"guest": "H", "face": "Al₃Sc(111)", "about": "H on the face and between the atoms under it. That bears on whether it gathers at the face of a growing film of Al3Sc, or is buried in it. The face was cut from the crystal with a = 4.09 Å, with Al and Sc outermost.", "coverage": "9 H atoms in the cell, or 10.3 on each nm². One goes under the face while the others stay on their sites.", "method": "Plane-wave PAW DFT in VASP 6.6.1, with its usual datasets at 450 eV. rev-vdW-DF2 made the structures, from the proposals of the learned potential PET-MAD. RPBE, BEEF-vdW and r²SCAN+rVV10 are single points on those, with all lengths scaled to each one's own lattice. The face is an ideal one, in a small cell with no other defect, and energies are electronic unless they say otherwise. The slab is Al54Sc18, 12.0 Å thick with its lowest 24 atoms held, in a cell of 0.87 nm² by 25.3 Å. Its k-mesh is 2×2 shifted for structures and 4×4 shifted for energies, which are extrapolated from a Gaussian smearing of 0.2 eV, and have a dipole correction. The slab's runs have no spin, and each state was tested for a magnet from one start in rev-vdW-DF2. Against rev-vdW-DF2's, lengths are +1.1% in RPBE, +0.1% in BEEF-vdW, -0.3% in r²SCAN+rVV10. A depth is measured from the surface that a ball of radius 4 Å traces as it rolls over the film's nuclei. An atom is on the face where that is negative, shallow down to 2.15 Å, and deep from there to 4.3 Å.", "search": "PET-MAD relaxed 64 layers on the lone atom's sites, and DFT 3 of them. The layer is the lowest whose atoms all stay apart and on the face. The atom that goes under is PET-MAD's most weakly bound, among those whose removal moves no other by over 0.9 Å, if there are any. PET-MAD relaxed 480 starts of that atom, on the face and under it, and found 89 minima that leave the other atoms on their sites. DFT relaxed the lowest few of each zone. A zone's state is the lowest that ended there. Any structure in which whole planes of the film had slid was set aside, even if lower, since these values are for the unfaulted film. PET-MAD then tried 96 bands between near minima, and 48 pushes of the atom. A top is the highest saddle that DFT converged on the lowest route that was found between two states, and was followed down on both sides. A route may begin at any site on the face whose depth is less than −0.8 Å, since moves along the face are taken to be easier. A lower state or route may exist, and a hop this near the face needn't have the bulk's barrier.", "known_errors": ["Our check against measurements, mostly quoted ones, had only lone atoms in pure metals, with no halogen and only two on a lattice site. It added the interstitials' zero-point energies. For the deepest H's energy against the enthalpy of solution in the bulk, in 14 cases (H), rev-vdW-DF2 was off by a mean 0.11 eV (24% of their mean size), and by 21% in the changes between them, which met our mark. The first figure is 42% in RPBE, 52% in BEEF-vdW and 23% in r²SCAN+rVV10. For the face's state against the deepest, beside the enthalpy of segregation, in 15 cases (C, S, Si and H), rev-vdW-DF2 was off by a mean 0.29 eV (23% of their mean size), and by 56% in the changes between them, which missed our mark. The first figure is 25% in RPBE, 25% in BEEF-vdW and 30% in r²SCAN+rVV10. Those on a lattice site were off by 0.70 eV (50%) and 0.75 eV (79%), against measurements that we had marked beforehand as weak.", "For the barriers against measured ones, most of which are of diffusion in the bulk and were set beside the inner hop's, in 15 cases (C, H, N and O), rev-vdW-DF2 was off by a mean 0.24 eV (18% of their mean size), and by 34% in the changes between them, which missed our mark. The first figure is 17% in RPBE, 19% in BEEF-vdW and 19% in r²SCAN+rVV10.", "In random samples, the differences between a case's states and tops moved by a mean 0.01 eV (1% of their mean size) and at most 0.10 eV, in 174 cases, with two more k-points each way in rev-vdW-DF2. Lone atoms' formation energies then moved by a mean 0.01 eV (1% of their mean size) and at most 0.14 eV, in 171 cases. The Bader charges' grid wasn't tested.", "Our DFT code, a second code with its own datasets, differed on the energies between states and tops by a mean 0.02 eV (1% of their mean size) and at most 0.14 eV, in 122 cases, and in r²SCAN+rVV10 by a mean 0.02 eV (1% of their mean size) and at most 0.15 eV, in 122 cases. It didn't repeat the formation energies.", "On lattice sites, a larger slab moved those differences in rev-vdW-DF2 by a mean 0.11 eV (13% of their mean size) and at most 0.53 eV, in 18 cases, and the formation energies by a mean 0.09 eV (5% of their mean size) and at most 0.59 eV, in 20 cases.", "Between the atoms, a larger slab moved those differences in rev-vdW-DF2 by a mean 0.08 eV (4% of their mean size) and at most 0.37 eV, in 9 cases, and the formation energies by a mean 0.05 eV (4% of their mean size) and at most 0.20 eV, in 9 cases.", "With three times the starts, on the same potential, 1 of 119 states and 1 of 15 tops were new or over 0.05 eV lower."], "states": {"on the face": {"mean_formation_energy_eV": {"from": "½ H2, in the gas", "rev-vdW-DF2": -0.27, "RPBE": -0.12, "BEEF-vdW": -0.16, "r²SCAN+rVV10": -0.34, "range": "0.22 eV, 99% of their mean size", "signs": "agree"}, "in_rev-vdW-DF2": {"depth_Å": -1.39, "height_over_the_clean_face's_outermost_atoms_Å": 0.85, "nearest_neighbours_Å": {"Al": [1.93, 1.93], "Sc": [2.09]}, "nearest_other_guest_Å": 2.64, "bader_charge_e": -0.82, "largest_move_of_a_film_atom_Å": 0.19, "strain_energy_of_the_film_without_its_guests_on_the_structures_mesh_eV": 0.4, "wavenumbers_cm-1": "507 860 983", "it_and_its_neighbours_Å": "H 0.00 0.00 0.85; Al 1.61 0.15 -0.19; Al -0.94 -1.32 -0.20; Sc -0.91 1.57 -0.17; H -2.73 1.57 0.85; H 2.28 4.46 0.85; H 2.28 -1.32 0.85; H -5.01 0.26 0.84; H 0.00 3.15 0.84; H 5.01 2.89 0.85; H 0.00 -2.64 0.85; H -5.01 -2.89 0.85"}}, "shallow": {"energy_over_that_on_the_face_eV": {"rev-vdW-DF2": 0.18, "RPBE": 0.18, "BEEF-vdW": 0.24, "r²SCAN+rVV10": 0.22, "range": "0.06 eV, 29% of their mean size", "signs": "agree"}, "in_rev-vdW-DF2": {"depth_Å": 0.14, "height_over_the_clean_face's_outermost_atoms_Å": -0.74, "nearest_neighbours_Å": {"Sc": [1.87], "Al": [1.88, 1.89, 1.91], "H": [2.13, 2.14, 2.14]}, "nearest_other_guest_Å": 2.13, "bader_charge_e": -0.93, "largest_move_of_a_film_atom_Å": 0.22, "strain_energy_of_the_film_without_its_guests_on_the_structures_mesh_eV": 0.39, "wavenumbers_cm-1": "917 962 1526", "it_and_its_neighbours_Å": "H 0.00 0.00 -0.74; Sc 0.00 0.00 -2.61; Al -1.80 0.00 -0.20; Al 0.91 1.56 -0.18; Al 0.89 -1.59 -0.16; H 1.51 -0.03 0.77; H -0.80 -1.29 0.76; H -0.77 1.31 0.77; H -3.50 -2.86 0.85; H -3.47 2.81 0.88; H -0.75 4.45 0.85; H 4.22 -1.59 0.86; H 4.25 1.54 0.88"}}, "deep": {"energy_over_that_on_the_face_eV": {"rev-vdW-DF2": 0.67, "RPBE": 0.69, "BEEF-vdW": 0.76, "r²SCAN+rVV10": 0.76, "range": "0.09 eV, 12% of their mean size", "signs": "agree"}, "in_rev-vdW-DF2": {"depth_Å": 3.27, "height_over_the_clean_face's_outermost_atoms_Å": -3.73, "nearest_neighbours_Å": {"Al": [1.81, 1.84], "Sc": [2.06, 2.09]}, "nearest_other_guest_Å": 4.69, "bader_charge_e": -0.97, "largest_move_of_a_film_atom_Å": 0.22, "strain_energy_of_the_film_without_its_guests_on_the_structures_mesh_eV": 0.56, "wavenumbers_cm-1": "718 1051 1075", "it_and_its_neighbours_Å": "H 0.00 0.00 -3.73; Al 0.21 -1.19 -5.07; Al 1.16 0.44 -2.36; Sc -1.39 -1.05 -2.63; Sc 0.22 1.74 -4.86; H 0.09 4.82 0.86; H 0.08 -1.06 0.84; H -4.90 1.69 0.89; H -2.15 3.35 0.86; H -2.21 -2.37 0.82; H 2.72 -2.71 0.87; H 2.80 0.47 0.89; H -2.19 0.23 0.84"}}}, "barriers": {"rates": "By transition-state theory for one atom, at kT/h over the highest in free energy of the top and the two states, with no tunnelling or count of equivalent paths. Only that atom vibrates, harmonically and as in rev-vdW-DF2, with modes under 50 cm⁻¹ raised to that. At a top it has the two modes across its own motion.", "°C": [200, 300, 400], "from the face to the shallow state": {"route": "PET-MAD's route has 3 saddles, of which DFT tried the highest 3.", "inward": {"barrier_eV": {"rev-vdW-DF2": 0.64, "RPBE": 0.58, "BEEF-vdW": 0.62, "r²SCAN+rVV10": 0.73, "range": "0.15 eV, 23% of their mean size"}, "rev-vdW-DF2_zero_point_change_to_the_top_eV": 0.01, "rev-vdW-DF2_prefactor_at_300_°C_per_s": "7.9e+12", "log10_rate_constant_per_s": {"rev-vdW-DF2": [6.0, 7.2, 8.1], "RPBE": [6.6, 7.8, 8.5], "BEEF-vdW": [6.2, 7.4, 8.3], "r²SCAN+rVV10": [5.0, 6.4, 7.4], "range": [1.6, 1.4, 1.1]}}, "outward": {"barrier_eV": {"rev-vdW-DF2": 0.46, "RPBE": 0.4, "BEEF-vdW": 0.38, "r²SCAN+rVV10": 0.51, "range": "0.13 eV, 30% of their mean size"}, "rev-vdW-DF2_zero_point_change_to_the_top_eV": -0.06, "rev-vdW-DF2_prefactor_at_300_°C_per_s": "1.1e+13", "log10_rate_constant_per_s": {"rev-vdW-DF2": [8.7, 9.5, 10.1], "RPBE": [9.3, 10.0, 10.5], "BEEF-vdW": [9.6, 10.2, 10.7], "r²SCAN+rVV10": [8.2, 9.1, 9.7], "range": [1.4, 1.1, 1.0]}}, "top_in_rev-vdW-DF2": {"depth_Å": -0.53, "height_over_the_clean_face's_outermost_atoms_Å": 0.06, "nearest_neighbours_Å": {"Al": [1.72, 1.85], "Sc": [2.06], "H": [2.09]}, "nearest_other_guest_Å": 2.09, "bader_charge_e": -0.85, "largest_move_of_a_film_atom_Å": 0.32, "strain_energy_of_the_film_without_its_guests_on_the_structures_mesh_eV": 0.86, "wavenumbers_cm-1": "940 1506", "it_and_its_neighbours_Å": "H 0.00 0.00 0.06; Al -0.28 -1.69 -0.09; Al -0.28 1.82 0.03; Sc 2.05 0.16 -0.08; H 1.02 1.47 1.15; H -4.67 -2.82 0.82; H -4.63 3.10 0.86; H 2.66 -4.00 0.95; H -1.95 -1.17 0.76; H 3.16 -1.38 0.81; H 3.44 1.24 0.98; H -1.95 1.40 0.83"}, "minima_on_its_two_sides_in_rev-vdW-DF2": {"outer": {"is": "with a further guest on another site", "depth_Å": -1.46, "eV_against_the_top_on_the_structures_mesh": -0.63}, "inner": {"is": "shallow", "depth_Å": 0.14, "eV_against_the_top_on_the_structures_mesh": -0.5}}}, "from the shallow state to the deep state": {"route": "PET-MAD's route has 4 saddles, of which DFT tried the highest 4. DFT tried the tops of 3 routes.", "inward": {"barrier_eV": {"rev-vdW-DF2": 0.55, "RPBE": 0.57, "BEEF-vdW": 0.57, "r²SCAN+rVV10": 0.64, "range": "0.09 eV, 15% of their mean size"}, "rev-vdW-DF2_zero_point_change_to_the_top_eV": -0.06, "rev-vdW-DF2_prefactor_at_300_°C_per_s": "1.1e+13", "log10_rate_constant_per_s": {"rev-vdW-DF2": [7.7, 8.7, 9.4], "RPBE": [7.5, 8.5, 9.3], "BEEF-vdW": [7.5, 8.5, 9.3], "r²SCAN+rVV10": [6.8, 8.0, 8.8], "range": [0.9, 0.7, 0.6]}}, "outward": {"barrier_eV": {"rev-vdW-DF2": 0.07, "RPBE": 0.06, "BEEF-vdW": 0.05, "r²SCAN+rVV10": 0.1, "range": "0.05 eV, of values near zero"}, "rev-vdW-DF2_zero_point_change_to_the_top_eV": -0.03, "rev-vdW-DF2_prefactor_at_300_°C_per_s": "9.6e+12", "log10_rate_constant_per_s": {"rev-vdW-DF2": [12.5, 12.7, 12.7], "RPBE": [12.6, 12.7, 12.8], "BEEF-vdW": [12.7, 12.8, 12.9], "r²SCAN+rVV10": [12.2, 12.4, 12.5], "range": [0.5, 0.4, 0.4]}}, "top_in_rev-vdW-DF2": {"depth_Å": 1.29, "height_over_the_clean_face's_outermost_atoms_Å": -1.49, "nearest_neighbours_Å": {"Al": [1.8, 1.81], "Sc": [1.95]}, "nearest_other_guest_Å": 2.65, "bader_charge_e": -0.95, "largest_move_of_a_film_atom_Å": 0.25, "strain_energy_of_the_film_without_its_guests_on_the_structures_mesh_eV": 0.55, "wavenumbers_cm-1": "1096 1284", "it_and_its_neighbours_Å": "H 0.00 0.00 -1.49; Al 0.62 -0.15 0.19; Al -0.44 1.27 -2.70; Sc -0.35 -1.64 -2.49; H 1.16 4.04 0.85; H 1.19 -1.81 0.97; H -3.77 1.33 0.87; H -1.36 2.85 0.89; H -1.17 -2.99 0.87; H 3.95 -3.23 0.85; H 4.15 -0.38 0.94; H -1.10 -0.41 0.88"}, "minima_on_its_two_sides_in_rev-vdW-DF2": {"outer": {"is": "shallow", "depth_Å": 0.95, "eV_against_the_top_on_the_structures_mesh": -0.08}, "inner": {"is": "shallow", "depth_Å": 1.71, "eV_against_the_top_on_the_structures_mesh": -0.14}}}}, "run_times": ["rev-vdW-DF2 single points on a crystal at several volumes in VASP (4 atoms): 396 s on 16 vCPUs (AMD EPYC).", "RPBE single points on a crystal at several volumes in VASP (4 atoms): 30 s on 16 vCPUs (AMD EPYC).", "BEEF-vdW single points on a crystal at several volumes in VASP (4 atoms): 408 s on 16 vCPUs (AMD EPYC).", "r²SCAN+rVV10 single points on a crystal at several volumes in VASP (4 atoms): 170 s on 16 vCPUs (AMD EPYC).", "a search with the learned potential PET-MAD, 9 runs (72 to 81 atoms): 12 to 4,530 s each on 16 vCPUs (AMD EPYC, Intel Xeon).", "rev-vdW-DF2 relaxation of a slab in VASP, with the learned potential PET-MAD choosing the steps, 18 runs (72 to 81 atoms): 299 to 954 s each on 16 vCPUs (AMD EPYC, Intel Xeon).", "rev-vdW-DF2 single point on a slab in VASP, with Bader's charges by critic2, 10 runs (72 to 81 atoms): 513 to 877 s each on 16 vCPUs (AMD EPYC, Intel Xeon).", "RPBE, BEEF-vdW and r²SCAN+rVV10 single points on a slab in VASP, 6 runs (72 to 81 atoms): 2,243 to 4,950 s each on 16 vCPUs (AMD EPYC, Intel Xeon).", "rev-vdW-DF2 test for spin in VASP (72 atoms): 769 s on 16 vCPUs (AMD EPYC).", "rev-vdW-DF2 test for spin, force constants of a guest, and single point without it in VASP, 5 runs (81 atoms): 1,536 to 1,730 s each on 16 vCPUs (AMD EPYC).", "rev-vdW-DF2 search for a saddle in VASP, with the learned potential PET-MAD choosing the steps, 9 runs (81 atoms): 769 to 2,043 s each on 16 vCPUs (AMD EPYC).", "rev-vdW-DF2 relaxations from a saddle's two sides in VASP, with the learned potential PET-MAD choosing the steps, 2 runs (81 atoms): 1,114 to 2,063 s each on 16 vCPUs (AMD EPYC, Intel Xeon).", "rev-vdW-DF2 relaxation of a molecule, and its single points in four functionals, in VASP (2 atoms): 132 s on 16 vCPUs (AMD EPYC)."]}